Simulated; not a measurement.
{"formula": "CaAg2F8", "space_group": "I422", "property": "phonon spectrum", "method": {"name": "harmonic phonons by finite displacements in r²SCAN", "program": "The DFT code for the forces and phonopy 4.13 for the dynamical matrices, with our own scripts for the force constants, their interpolation and the sums", "known_error": "In our tests of r²SCAN on insulators without moments, the highest optical frequency at Γ, without any longitudinal shift, was typically 1.3% from the measured one (91 crystals) and the entropy at 298 K 1.2% (62), with nine in ten within about 6 and 4%, but one soft polar mode was 30% too low. Those tests had phonopy's usual interpolation, and not this one, which hasn't been tested against measurement. It's least sure for the softest sound waves, which it can make too stiff or too soft, and so for the displacements, above all in layers, chains or molecules."}, "notes": ["The force constants are from frozen waves at 4 distinct wavevectors, on a superlattice that is at least 11 Å across.", "The LO–TO splitting is from Born charges and ε∞ found by perturbation theory with r²SCAN.", "The optical frequencies at Γ are without the shift of the longitudinal modes.", "The sums over the modes are given whether or not the crystal survives to each temperature, and leave out anharmonicity and thermal expansion.", "An instability between the calculated wavevectors could be missed, as could a weak one to a uniform strain.", "The Debye temperature is that of a Debye spectrum with the same mean frequency, and can lie far from the usual one, which rests on the sound waves.", "Wavevectors q are in the reciprocal axes of the conventional cell.", "The remaining notes are on the crystal's structure and ground state.", "In our tests on oxides and fluorides of Cu or Ag that is beyond divalent, the gap in r²SCAN was typically 45 to 65% narrower than HSE06's, which may itself be too wide."], "caution": "The crystal's structure or ground state is in some doubt; see the notes after the results.", "structure": {"cell": {"a": 5.5, "c": 10.569}, "sites": [["Ag", "4d", 0, 0.5, 0.25], ["Ca", "2a", 0, 0, 0], ["F", "16k", 0.1873, 0.3293, 0.6243]], "relaxed_in": "r²SCAN", "starting_structure": "a calculated one from the Open Quantum Materials Database"}, "values": {"has_imaginary_modes": false, "highest_frequency_cm-1": 629, "optical_frequencies_at_gamma_cm-1": [48, 82, 82, 118, 118, 149, 175, 175, 185, 194, 194, 197, 218, 235, 247, 254, 254, 261, 263, 280, 285, 285, 482, 482, 528, 535, 568, 572, 572, 576], "highest_longitudinal_frequency_at_gamma_cm-1": 626, "frequencies_at_zone_boundary_cm-1": {"q = (0, 0, 1)": [41, 41, 58, 75, 75, 93, 110, 110, 144, 144, 149, 197, 203, 222, 222, 230, 232, 250, 251, 259, 259, 260, 280, 280, 313, 468, 468, 527, 529, 578, 588, 588, 629], "q = (1/2, 0, 1/2)": [46, 58, 73, 79, 95, 95, 97, 108, 137, 140, 172, 181, 185, 216, 216, 232, 239, 250, 250, 257, 264, 273, 275, 283, 306, 476, 480, 526, 527, 573, 574, 595, 607], "q = (1/2, 1/2, 0)": [50, 68, 69, 81, 85, 87, 101, 120, 122, 161, 174, 182, 188, 207, 218, 238, 243, 250, 259, 260, 268, 269, 274, 275, 301, 467, 493, 526, 530, 571, 572, 587, 602]}, "dispersion_cm-1": {"(ζ, 0, 0)": {"ζ = 0": [0, 0, 0, 48, 82, 82, 118, 125, 149, 175, 176, 185, 194, 197, 200, 218, 235, 247, 254, 261, 261, 263, 280, 285, 327, 482, 483, 528, 535, 568, 572, 576, 611], "ζ = 1/2*": [54, 63, 64, 84, 92, 94, 96, 107, 137, 142, 174, 175, 200, 207, 212, 233, 240, 247, 251, 260, 267, 272, 273, 286, 306, 473, 479, 522, 528, 577, 587, 587, 602], "ζ = 1": [41, 41, 58, 75, 75, 93, 110, 110, 144, 144, 149, 197, 203, 222, 222, 230, 232, 250, 251, 259, 259, 260, 280, 280, 313, 468, 468, 527, 529, 578, 588, 588, 629]}, "(ζ, ζ, 0)": {"ζ = 0": [0, 0, 0, 48, 82, 82, 118, 125, 149, 175, 176, 185, 194, 197, 200, 218, 235, 247, 254, 261, 261, 263, 280, 285, 327, 482, 483, 528, 535, 568, 572, 576, 611], "ζ = 1/4*": [32, 43, 63, 74, 90, 92, 107, 109, 138, 160, 163, 186, 189, 209, 212, 230, 241, 246, 256, 257, 264, 267, 276, 283, 313, 473, 488, 529, 532, 572, 572, 581, 607], "ζ = 1/2": [50, 68, 69, 81, 85, 87, 101, 120, 122, 161, 174, 182, 188, 207, 218, 238, 243, 250, 259, 260, 268, 269, 274, 275, 301, 467, 493, 526, 530, 571, 572, 587, 602]}, "(0, 0, ζ)": {"ζ = 0": [0, 0, 0, 48, 82, 82, 118, 118, 149, 175, 175, 194, 194, 194, 197, 219, 235, 247, 254, 254, 263, 280, 285, 285, 309, 482, 482, 528, 535, 568, 572, 572, 626], "ζ = 1/2*": [28, 35, 54, 61, 62, 91, 111, 119, 150, 150, 160, 197, 200, 206, 219, 222, 233, 247, 250, 262, 266, 267, 274, 288, 311, 474, 475, 528, 531, 573, 579, 581, 628], "ζ = 1": [41, 41, 58, 75, 75, 93, 110, 110, 144, 144, 149, 197, 203, 222, 222, 230, 232, 250, 251, 259, 259, 260, 280, 280, 313, 468, 468, 527, 529, 578, 588, 588, 629]}}, "density_of_states": {"bin_width_cm-1": 40, "percent_of_modes": [1, 11, 12, 6, 9, 11, 20, 6, 0, 0, 0, 4, 2, 6, 9, 3]}, "mean_frequency_cm-1": 269, "mean_frequency_by_element_cm-1": {"Ag": 200, "Ca": 212, "F": 293}, "debye_temperature_of_the_mean_frequency_K": 516, "widest_gap_cm-1": 140, "branch_groups": [{"branches": 25, "range_cm-1": [0, 327], "kinetic_energy_percent": {"F": 68, "Ag": 20, "Ca": 12}}, {"branches": 2, "range_cm-1": [467, 493], "kinetic_energy_percent": {"F": 100}}, {"branches": 2, "range_cm-1": [521, 535], "kinetic_energy_percent": {"F": 99}}, {"branches": 4, "range_cm-1": [568, 629], "kinetic_energy_percent": {"F": 74, "Ag": 26}}], "zero_point_energy_meV_per_atom": 50.0, "vibrational_free_energy_meV_per_atom": {"50 K": 50, "100 K": 47, "200 K": 32, "298 K": 9, "600 K": -101, "1000 K": -304}, "vibrational_entropy_J_per_K_mol_atoms": {"50 K": 2.9, "100 K": 8.4, "200 K": 18.7, "298 K": 26.5, "600 K": 42.3, "1000 K": 54.7}, "isochoric_heat_capacity_J_per_K_mol_atoms": {"50 K": 5.1, "100 K": 11.3, "200 K": 18.1, "298 K": 21.1, "600 K": 23.8, "1000 K": 24.5}, "isochoric_specific_heat_at_298_K_J_per_g_K": 0.568, "mean_on_site_force_constant_N_per_m": {"Ag": 487, "Ca": 119, "F": 129}, "rms_displacement_along_one_axis_at_298_K_Å": {"Ag": 0.105, "Ca": 0.106, "F": 0.142}, "rms_displacement_along_one_axis_at_0_K_Å": {"Ag": 0.04, "Ca": 0.05, "F": 0.069}, "rms_displacement_by_axis_at_298_K_Å": {"Ag": {"c": 0.117, "perpendicular to c": 0.098}, "Ca": {"c": 0.096, "perpendicular to c": 0.11}, "F": {"c": 0.153, "perpendicular to c": 0.137}}}, "ground_state": {"method": "r²SCAN", "program": "dft", "energy_above_hull_meV_per_atom": 6, "magnetic_order": "none"}, "notes_on_the_results": {"notes": ["For the interpolation, each force constant, apart from the dipoles' part, which is summed by Ewald's method, is shared among its pair's periodic images, with weights that fall as the seventh power of their distance, and the shares are then adjusted to meet Born and Huang's conditions of rotational invariance and zero stress. That leaves the modes at the superlattice's own wavevectors as they were calculated.", "The zone's boundary is listed only where a wave doubles the cell. The softest mode there has 75% of its kinetic energy on F and 17% on Ag. F moves furthest.", "The dispersion's lines are in the reciprocal axes of the conventional cell, and run from Γ up to the wave that doubles the primitive cell. A point with * is interpolated, which is least sure for the lowest branches, and can make a real mode imaginary, or an imaginary one real. At ζ = 0 the longitudinal modes have their shift for that direction.", "The remaining notes are on the crystal's structure and ground state.", "The crystal lies 6 meV per atom above another structure of this formula, one built by analogy with a form of HgAu₂F₈, in space group P4/mcc."]}, "run_times": {"this_property": ["r²SCAN single point, 11 runs (11 atoms, 128 k-points): 12 to 45 s each on 4 vCPUs, summing to 6.3 min.", "r²SCAN single point, 31 runs (22 atoms, 64 k-points): 6 to 39 s each on 16 vCPUs, summing to 8.2 min.", "r²SCAN DFPT permittivity and Born charges with their ground state (11 atoms, 5×5×5 k-mesh, further k-points of its own for the field's response): 8 s on 16 vCPUs (AMD EPYC).", "phonopy, phonon spectrum and thermal properties from given force constants (11 atoms): 10 s on 4 vCPUs (Intel Xeon).", "phonopy, phonon spectrum and thermal properties from given force constants (11 atoms): 21 s on 1 vCPU (Intel Xeon).", "phonopy, phonon density of states from given force constants (11 atoms): 9 s on 1 vCPU (Intel Xeon).", "phonopy, phonon dispersion from given force constants (11 atoms): 1 s on 1 vCPU (Intel Xeon).", "Together these used 2.7 vCPU-hours."]}}